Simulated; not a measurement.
{"formula": "LaCo3SiB", "space_group": "P6/mmm", "property": "altermagnetism and spin splitting", "method": {"name": "r²SCAN", "program": "dft", "known_error": "Its classing of a given order agreed with a second analysis for all 137 antiferromagnets in our tests, so it is as sure as the calculated order and structure."}, "notes": ["The remaining notes are on the crystal's structure and ground state.", "r²SCAN puts the magnetic metals Cr, Fe and Co too low in energy beside many of their compounds, so one that has been made can seem unstable, most of all where that element is among its competing phases."], "caution": "The crystal's structure or ground state is in some doubt; see the notes after the results.", "structure": {"cell": {"a": 5.25, "c": 6.378}, "sites": [["La", "1a", 0, 0, 0], ["La", "1b", 0, 0, 0.5], ["Co", "6i", 0.5, 0, 0.2837], ["Si", "2c", "1/3", "2/3", 0], ["B", "2d", "1/3", "2/3", 0.5]], "relaxed_in": "r²SCAN", "starting_structure": "a calculated one, made by putting other elements into a structure from the Materials Project or the Crystallography Open Database and relaxing it with the learned potential PET-OMat"}, "values": {"is_altermagnet": false, "largest_spin_moment_within_a_sphere_μB": 0.31}, "ground_state": {"method": "r²SCAN", "program": "dft", "energy_above_hull_meV_per_atom": 55, "magnetic_order": "antiferromagnetic"}, "notes_on_the_results": {"notes": ["In the calculated order, spins are parallel out to 2.76 Å, and opposed in all of the Co–Co pairs at 3.62 Å and in none at 3.81 Å. The real crystal's pattern can be another.", "It isn't an altermagnet, since a translation takes one spin's atoms to the other's, which makes the two spins' bands the same at every k-point. None of the orders that were searched is one.", "The remaining notes are on the crystal's structure and ground state.", "DFT often gives a metal weak moments that the real one lacks, so this one's may not be real."]}}